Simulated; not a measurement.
{"formula": "La3AlS6", "space_group": "Cmc2_1", "property": "Bader charges", "method": {"name": "r²SCAN+rVV10, with Bader's analysis of the density", "program": "our DFT code", "known_error": "In our tests on over 100 crystals, our DFT code's and VASP's mean charges of an element differed by 0.01 e in the median, and by about 0.3 e at most, in perchlorates, where our DFT code's match a calculation with all the electrons."}, "notes": ["Sites are numbered by element in the order of the structure's list, and are given only where an element's atoms differ by 0.05 e or more.", "A Bader charge is not an oxidation state: in a salt it's usually smaller, and in an alloy it also counts how the atoms share the space.", "Our own script averages the atoms' charges, and gives any maximum of the density on a bond between two like atoms of a non-metal or metalloid to those atoms.", "The remaining notes are on the crystal's structure and ground state.", "The gap in r²SCAN+rVV10 is typically 20 to 30% too narrow, by our tests."], "values": {"mean_charges_e": {"La": 1.95, "Al": 2.34, "S": -1.37}, "charges_of_unlike_sites_e": {"S1": -1.44, "S2": -1.44, "S3": -1.42, "S4": -1.24}, "mean_basin_volumes_Å3": {"La": 21.2, "Al": 5.4, "S": 31.6}}, "structure": {"cell": {"a": 11.137, "b": 13.865, "c": 6.699}, "sites": [["La", "4a", 0, 0.1043, 0], ["La", "8b", 0.1857, 0.3983, 0.07], ["Al", "4a", 0, 0.3037, 0.6166], ["S", "4a", 0, 0.2841, 0.2827], ["S", "4a", 0, 0.4567, 0.744], ["S", "8b", 0.1596, 0.2391, 0.7747], ["S", "8b", 0.1606, 0.0219, 0.2862]], "relaxed_in": "r²SCAN+rVV10", "starting_structure": "a calculated one from the Open Quantum Materials Database"}, "ground_state": {"method": "r²SCAN+rVV10", "program": "our DFT code", "energy_above_hull_meV_per_atom": 18, "magnetic_order": "none"}, "run_times": {"this_property": ["Our DFT code, r²SCAN+rVV10 single point with Bader charges (20 atoms, 90 k-points): 22 s on 16 vCPUs (AMD EPYC)."]}}